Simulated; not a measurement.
{"formula": "RbV(SO4)2", "space_group": "R-3", "property": "magnetocrystalline anisotropy and orbital moments", "method": {"name": "r²SCAN with spin–orbit coupling, in the projected form, by second variation", "program": "dft", "known_error": "Our tests hardly cover such a crystal, and so don't give its error. r²SCAN has no unique form for spins that can tilt. On 60 random magnets with small cells, in the DFT code but with older PAW data and coarser k-meshes, the spin–orbit part in its multicollinear form, which we trust less, differed from the projected form's by a median of 21%, and had the other sign for 6. In the projected form, second variation came within 10% of self-consistent runs for 56 of the 58 of those that had both."}, "notes": ["These values belong to the calculated collinear order, which may well not be the real one, and another order would have others.", "The anisotropy is for 0 K, and includes the dipolar energy. We haven't tested the orbital moments against measurements.", "The remaining notes are on the crystal's structure and ground state.", "In our tests on oxides, the gap in r²SCAN with a U missed measured ones by 0.5 eV on average, and was about as often too wide as too narrow.", "r²SCAN+U can choose the wrong magnetic order, or give one to a crystal that really has none."], "caution": "Some of these results are doubtful; see the notes after them.", "values": {"anisotropy_constant_MJ_per_m3": -0.11, "anisotropy_energy_meV_per_magnetic_atom": -0.11, "easy_plane_at_right_angles_to": "c", "direction_is_clear_of_the_known_error": null, "spin_magnetisation_T": 0.14, "orbital_moments_μB": {"spins along c": {"V": -0.027}, "spins along a": {"V": -0.034}}}, "structure": {"cell": {"a": 4.84, "c": 24.854}, "sites": [["Rb", "3a", 0, 0, 0], ["V", "3b", 0, 0, 0.5], ["S", "6c", 0, 0, 0.2344], ["O", "6c", 0, 0, 0.2928], ["O", "18f", 0.029, 0.3946, 0.8808]], "relaxed_in": "r²SCAN+U (U = 1 eV on V)", "starting_structure": "a calculated one from the Alexandria database"}, "ground_state": {"method": "r²SCAN+U", "program": "dft", "energy_above_hull_meV_per_atom": 0, "magnetic_order": "ferromagnetic", "kind_of_order_is_decided_in_this_method": false}, "notes_on_the_results": {"notes": ["These values may be far off, even in sign, since it is an insulator whose V has 2 of one spin's d orbitals, and none of the other's, over 80% full.", "Spin–orbit coupling is added to the collinear state by second variation. In r²SCAN the spin moments within atomic spheres are V 1.57 μB. This calculation leaves out the U, so its moments and gap differ from the ground state's. Without spin–orbit coupling, and on a rough k-mesh, the gap is about 1.1 eV.", "The spins come out lying in the plane at right angles to c. Along c they cost 0.111 meV per magnetic atom more, so K = −0.105 MJ/m³. In our tests on insulators semilocal functionals have missed by as much as this K, so which direction is easiest is in some doubt.", "In meV per magnetic atom, the energy along a less that along c is made of −0.102 from spin–orbit coupling in second variation and −0.008 from the dipolar fields between the atoms (without a sample's shape). Half the change in each element's spin–orbit energy is Rb +0.000, V −0.099, S +0.002, O −0.004. That splits what two elements cause together equally between them, and would add up to the first part if second order were exact.", "Orbital moments are means over a site's atoms, projected on orthogonalised (Löwdin) atomic orbitals, in second variation, and positive where parallel to the atom's spin.", "The anisotropy field 2|K|/M would be 1.91 T, but no field, magnetic hardness or energy product is given as a value where μ₀M is under 0.2 T.", "The dipolar part is summed over the spin density of the run without spin–orbit coupling. It leaves out each atom's field on itself, taking an atom to be all the points that lie nearest to it. With touching spheres as the atoms, it would be −0.012 meV per magnetic atom, in place of −0.008.", "In its projected form, r²SCAN sees the spin density only along the direction that is being tested, so a tilt of the spins away from that direction has no exchange field.", "The finest k-mesh has 512 points, with a smearing of 0.05 eV. The directions are compared by their free energies at that smearing. The PAW data and the cutoff, of 594 eV, are the defaults of the DFT code.", "The remaining notes are on the crystal's structure and ground state.", "The magnetic order is undecided, since the lowest states are too close to rank with confidence."]}, "run_times": {"this_property": ["r²SCAN single point (12 atoms, 64 k-points, spin-polarised): 12 s on 4 vCPUs (Intel Xeon).", "NumPy and SciPy, dipolar sum over the spin density: 8 s on 4 vCPUs (Intel Xeon).", "r²SCAN single point with force-theorem magnetic anisotropy, continued from the converged state, 2 runs (12 atoms, 64 k-points, spin-polarised): 29 s and 82 s (512-point k-mesh for the non-self-consistent bands) on 4 vCPUs (Intel Xeon).", "Together these used 8.7 vCPU-minutes."]}}